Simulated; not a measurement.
{"formula": "Ti5RuRh4", "space_group": "P4/mmm", "property": "electric field gradients and quadrupole couplings", "method": {"name": "r²SCAN", "program": "dft", "known_error": "In our tests on 74 crystals, 83 quadrupole couplings of various elements lay typically 10% from the measured ones, and within 25% four times in five, though small ones can be far off."}, "notes": ["The gradients are for atoms at rest. Vzz is the tensor's principal value of largest size. A coupling is the size of eQVzz/h, for the isotope's tabulated quadrupole moment Q (Stone, IAEA, INDC(NDS)-0833, 2021). A site's number counts its element's sites in the structure's order."], "caution": "Some of these results are doubtful; see the notes after them.", "values": {"sites": {"Ti1": {"Vzz_1e21_V_per_m2": 0.44, "asymmetry": 0.0, "Vzz_axis": "along c", "isotope": "49Ti", "quadrupole_coupling_size_MHz": 2.63, "highest_NQR_line_MHz": 0.564}, "Ti2": {"Vzz_1e21_V_per_m2": 0.47, "asymmetry": 0.0, "Vzz_axis": "along c", "isotope": "49Ti", "quadrupole_coupling_size_MHz": 2.83, "highest_NQR_line_MHz": 0.607}, "Ti3": {"Vzz_1e21_V_per_m2": 0.15, "asymmetry": 0.0, "Vzz_axis": "along c (towards a neighbouring Ti)", "isotope": "49Ti", "quadrupole_coupling_size_MHz": 0.886, "highest_NQR_line_MHz": 0.19}, "Ru": {"Vzz_1e21_V_per_m2": -1.29, "asymmetry": 0.0, "isotope": "101Ru", "quadrupole_coupling_size_MHz": 14.4, "highest_NQR_line_MHz": 4.31}, "Rh1": {"Vzz_1e21_V_per_m2": -2.35, "asymmetry": 0.0}, "Rh2": {"Vzz_1e21_V_per_m2": -2.98, "asymmetry": 0.0}}}, "structure": {"cell": {"a": 3.125, "c": 15.018}, "sites": [["Ti", "1a", 0, 0, 0], ["Ti", "2g", 0, 0, 0.1993], ["Ti", "2g", 0, 0, 0.4007], ["Ru", "1d", 0.5, 0.5, 0.5], ["Rh", "2h", 0.5, 0.5, 0.0999], ["Rh", "2h", 0.5, 0.5, 0.2987]], "relaxed_in": "r²SCAN", "starting_structure": "a calculated one from the Alexandria database"}, "ground_state": {"method": "r²SCAN", "program": "dft", "energy_above_hull_meV_per_atom": 33, "magnetic_order": "none"}, "notes_on_the_results": {"notes": ["At Ti3, a coarser mesh of k-points changes the gradient by 6%.", "At Ru, Rh1 and Rh2, a coarser mesh of k-points may change the gradient by up to a quarter, or by 0.04 × 10²¹ V/m² where it is small."]}, "run_times": {"this_property": ["r²SCAN single point with electric field gradients (10 atoms, 2,704 k-points): 17 s on 16 vCPUs (AMD EPYC).", "r²SCAN single point with electric field gradients (10 atoms, 1,200 k-points): 40 s on 4 vCPUs (AMD EPYC).", "Together these used 7.2 vCPU-minutes."]}}